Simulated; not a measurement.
{"formula": "Ta3Se4", "space_group": "P6_3/m", "property": "phonon spectrum", "method": {"name": "harmonic phonons by finite displacements in r²SCAN", "program": "The DFT code for the forces and phonopy 4.13 for the interpolation, with our own scripts for the force constants and sums", "known_error": "In our tests on crystals that r²SCAN makes metals without moments, the entropy at 298 K was typically 2% from the measured one and at worst 13% too low (13 crystals), the highest optical frequency at Γ, without any longitudinal shift, typically 4% and at worst 14% (14), and the zone's boundary wasn't tested."}, "notes": ["The force constants are from frozen waves at 6 distinct wavevectors, on a superlattice that is at least 13 Å across.", "The electrons are smeared by 0.15 eV, which weakens any anomaly that comes from the Fermi surface.", "The sums over the modes are given whether or not the crystal survives to each temperature, and leave out anharmonicity, thermal expansion and the electrons' part.", "The k-points can move a metal's low modes far: in our tests a denser mesh raised one by half in one metal, and made a large imaginary one real in another.", "An instability that the Fermi surface causes between the calculated wavevectors could be missed, as could a weak one to a uniform strain.", "The Debye temperature is that of a Debye spectrum with the same mean frequency, and can lie far from the usual one, which rests on the sound waves.", "The dispersion's lines are in the reciprocal axes of the conventional cell, and run from Γ up to the wave that doubles the primitive cell. A point with * is interpolated, which is least sure for the lowest branches, and can make a real mode imaginary.", "The values leave out spin–orbit coupling."], "values": {"has_imaginary_modes": false, "highest_frequency_cm-1": 262, "optical_frequencies_at_gamma_cm-1": [57, 78, 78, 82, 82, 95, 95, 103, 103, 116, 116, 119, 119, 119, 159, 171, 171, 173, 179, 183, 189, 190, 191, 191, 194, 194, 194, 194, 197, 210, 210, 215, 215, 238, 238, 239, 258, 258, 262], "frequencies_at_zone_boundary_cm-1": {"M": [28, 42, 47, 53, 59, 66, 75, 76, 98, 100, 104, 110, 111, 114, 114, 120, 132, 143, 169, 171, 176, 177, 180, 188, 189, 190, 191, 194, 194, 194, 196, 198, 210, 213, 215, 216, 235, 236, 238, 259, 260, 261], "L": [68, 68, 71, 71, 78, 78, 103, 103, 107, 107, 114, 114, 121, 121, 135, 135, 140, 140, 169, 169, 179, 179, 180, 180, 188, 188, 190, 190, 215, 215, 219, 219, 220, 220, 224, 224, 231, 231, 231, 231, 234, 234], "A": [71, 71, 71, 71, 73, 73, 100, 100, 100, 100, 122, 122, 123, 123, 135, 135, 135, 135, 167, 167, 180, 180, 180, 180, 190, 190, 190, 190, 211, 211, 220, 220, 220, 220, 223, 223, 232, 232, 232, 232, 234, 234]}, "dispersion_cm-1": {"(ζ, 0, 0)": {"ζ = 0": [0, 0, 0, 57, 78, 78, 82, 82, 95, 95, 103, 103, 116, 117, 119, 119, 119, 159, 171, 171, 173, 179, 183, 189, 190, 191, 191, 194, 194, 194, 194, 197, 209, 209, 215, 215, 238, 238, 239, 258, 258, 262], "ζ = 1/4*": [19, 25, 33, 50, 71, 74, 76, 80, 96, 102, 103, 106, 109, 116, 117, 119, 125, 153, 170, 171, 174, 177, 182, 189, 189, 191, 191, 193, 194, 194, 196, 197, 210, 211, 215, 216, 237, 237, 238, 259, 259, 261], "ζ = 1/2": [28, 42, 47, 53, 59, 66, 75, 76, 98, 100, 104, 110, 111, 114, 114, 120, 132, 143, 169, 171, 176, 177, 180, 188, 189, 190, 191, 194, 194, 194, 196, 198, 210, 213, 215, 216, 235, 236, 238, 259, 260, 261]}, "(ζ, ζ, 0)": {"ζ = 0": [0, 0, 0, 57, 78, 78, 82, 82, 95, 95, 103, 103, 116, 117, 119, 119, 119, 159, 171, 171, 173, 179, 183, 189, 190, 191, 191, 194, 194, 194, 194, 197, 209, 209, 215, 215, 238, 238, 239, 258, 258, 262], "ζ = 1/3*": [41, 41, 52, 52, 54, 58, 73, 89, 89, 99, 105, 111, 111, 113, 113, 119, 137, 137, 168, 174, 174, 179, 179, 189, 189, 189, 192, 192, 194, 196, 196, 196, 210, 214, 214, 215, 235, 235, 238, 259, 260, 260], "ζ = 1/2": [28, 42, 47, 53, 59, 66, 75, 76, 98, 100, 104, 110, 111, 114, 114, 120, 132, 143, 169, 171, 176, 177, 180, 188, 189, 190, 191, 194, 194, 194, 196, 198, 210, 213, 215, 216, 235, 236, 238, 259, 260, 261]}, "(0, 0, ζ)": {"ζ = 0": [0, 0, 0, 57, 78, 78, 82, 82, 95, 95, 103, 103, 116, 117, 119, 119, 119, 159, 171, 171, 173, 179, 183, 189, 190, 191, 191, 194, 194, 194, 194, 197, 209, 209, 215, 215, 238, 238, 239, 258, 258, 262], "ζ = 1/4": [62, 62, 77, 85, 87, 87, 95, 95, 100, 104, 104, 114, 114, 118, 137, 137, 141, 142, 169, 172, 172, 181, 184, 184, 194, 194, 196, 201, 204, 204, 207, 207, 207, 213, 213, 213, 228, 233, 233, 247, 247, 248], "ζ = 1/2": [71, 71, 71, 71, 73, 73, 100, 100, 100, 100, 122, 122, 123, 123, 135, 135, 135, 135, 167, 167, 180, 180, 180, 180, 190, 190, 190, 190, 211, 211, 220, 220, 220, 220, 223, 223, 232, 232, 232, 232, 234, 234]}}, "density_of_states": {"bin_width_cm-1": 20, "percent_of_modes": [0, 1, 3, 8, 8, 13, 9, 2, 8, 18, 14, 11, 4, 0]}, "mean_frequency_cm-1": 161, "mean_frequency_by_element_cm-1": {"Ta": 134, "Se": 181}, "debye_temperature_of_the_mean_frequency_K": 308, "widest_gap_cm-1": 7, "branch_groups": [{"branches": 18, "range_cm-1": [0, 159], "kinetic_energy_percent": {"Ta": 68, "Se": 32}}, {"branches": 24, "range_cm-1": [166, 262], "kinetic_energy_percent": {"Se": 76, "Ta": 24}}], "zero_point_energy_meV_per_atom": 29.9, "vibrational_free_energy_meV_per_atom": {"50 K": 29, "100 K": 26, "200 K": 6, "298 K": -24, "600 K": -160, "1000 K": -400}, "vibrational_entropy_J_per_K_mol_atoms": {"50 K": 3.4, "100 K": 11.4, "200 K": 25.0, "298 K": 34.1, "600 K": 51.1, "1000 K": 63.7}, "isochoric_heat_capacity_J_per_K_mol_atoms": {"50 K": 7.1, "100 K": 16.2, "200 K": 22.1, "298 K": 23.6, "600 K": 24.6, "1000 K": 24.8}, "isochoric_specific_heat_at_298_K_J_per_g_K": 0.192, "mean_on_site_force_constant_N_per_m": {"Ta": 225, "Se": 165}, "rms_displacement_along_one_axis_at_298_K_Å": {"Ta": 0.068, "Se": 0.073}, "rms_displacement_along_one_axis_at_0_K_Å": {"Ta": 0.029, "Se": 0.037}, "rms_displacement_by_axis_at_298_K_Å": {"Ta": {"c": 0.071, "perpendicular to c": 0.066}, "Se": {"c": 0.068, "perpendicular to c": 0.075}}}, "structure": {"cell": {"a": 10.112, "c": 3.435}, "sites": [["Ta", "6h", 0.4865, 0.1038, 0.25], ["Se", "2c", "1/3", "2/3", 0.25], ["Se", "6h", 0.3415, 0.2779, 0.25]], "relaxed_in": "r²SCAN", "starting_structure": "a calculated one, made by putting other elements into a structure from the Materials Project or the Crystallography Open Database and relaxing it with the learned potential PET-OMat"}, "ground_state": {"method": "r²SCAN", "program": "dft", "energy_above_hull_meV_per_atom": 0, "magnetic_order": "none"}, "notes_on_the_results": {"notes": ["The zone's boundary is listed only where a wave doubles the cell. The softest mode there has 63% of its kinetic energy on Ta and 37% on Se, and moves the atoms mostly perpendicular to c."]}, "run_times": {"this_property": ["r²SCAN single point, 55 runs: from 30 s (14 atoms, 576 k-points) to 10 min (56 atoms, 144 k-points) on 16 vCPUs, summing to 4.2 h.", "phonopy, phonon spectrum and thermal properties from given force constants (14 atoms): 2 s on 4 vCPUs (AMD EPYC).", "phonopy, phonon density of states from given force constants (14 atoms): 1 s on 4 vCPUs (AMD EPYC).", "phonopy, phonon dispersion from given force constants (14 atoms): 2 s on 4 vCPUs (AMD EPYC).", "Together these used 67 vCPU-hours."]}}